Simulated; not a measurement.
{"formula": "Fr2PtH6", "space_group": "Fm-3m", "property": "spin–orbit splittings at the band edges", "method": {"name": "r²SCAN with spin–orbit coupling", "program": "dft", "known_error": "In our tests on 11 semiconductors with no atom heavier than tellurium, r²SCAN's split-off energies were typically 5% under the measured ones (in Carrier and Wei, arXiv:cond-mat/0403409), while its gaps are usually too narrow, and its spin splittings have had only one test against measurement (Sakano et al., arXiv:1205.3005)."}, "notes": ["The bands, and so the gap, were made self-consistent with spin–orbit coupling, with no atom moved.", "The crystal has an inversion, which with time reversal keeps every level twofold, so no band's spins are split.", "The remaining notes are on the crystal's structure and ground state.", "Nearly all the compounds of Fr from which the hull is built are copies of like elements' compounds, so a missing competing phase is likelier than usual.", "The gap in r²SCAN is typically 20 to 30% too narrow, by our tests."], "values": {"r²SCAN_gap_without_the_coupling_eV": 4.24, "r²SCAN_gap_with_the_coupling_eV": 4.18, "valence_top_at": "X", "conduction_bottom_at": "X", "valence_spin_splitting_meV": 0, "valence_spin_splitting_coefficient_α_eV_Å": 0, "conduction_spin_splitting_meV": 0, "conduction_spin_splitting_coefficient_α_eV_Å": 0}, "structure": {"cell": {"a": 9.158}, "sites": [["Fr", "8c", 0.25, 0.25, 0.25], ["Pt", "4a", 0, 0, 0], ["H", "24e", 0.1793, 0, 0]], "relaxed_in": "r²SCAN", "starting_structure": "a guess, made by putting other elements into another crystal's structure, with its cell estimated from like compounds, by learned potentials and a fit to DFT's volumes"}, "ground_state": {"method": "r²SCAN", "program": "dft", "energy_above_hull_meV_per_atom": 0, "magnetic_order": "none"}, "notes_on_the_results": {"notes": ["Without the coupling, neither edge is a threefold level that lies clear of the other bands, so no split-off energy is given."]}, "run_times": {"this_property": ["r²SCAN+SOC single point with band energies (9 atoms, 4×4×4 k-mesh, with a search for the band edges over many further k-points): 21 s on 16 vCPUs (Intel Xeon)."]}}